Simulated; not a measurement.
{"formula": "FePd4Au3", "space_group": "P4/mmm", "property": "Mössbauer parameters", "of": {"nucleus": "197Au"}, "method": {"name": "r²SCAN", "program": "dft", "known_error": "Those of linear gold(I) were 11 to 38% too small, and those of square-planar gold(III) up to 1.9 mm/s off, most of all where the measured one is near zero. These runs use the DFT code's usual PAW data, as the ground state did."}, "notes": ["The hyperfine field rests on the calculated magnetic order, leaves out its orbital and dipolar parts, which can be as large, and isn't given as a value. It has hardly been tested at this nucleus, and may be several times off.", "Spin–orbit coupling is left out, which can move the gradients at and beside Au. In our tests it moved some heavy elements' by next to nothing, and Bi's in Bi₂Se₃ by over half.", "The gradients are those of the magnetic state, whose order, uneven filling of the orbitals or slight distortion can give a site a gradient or an asymmetry that the structure's symmetry forbids.", "The remaining notes are on the crystal's structure and ground state.", "r²SCAN can give a metal moments that are too large, or that the real one lacks, and can choose the wrong order."], "caution": "Some of these results are doubtful; see the notes after them.", "values": {"sites": {"Au1": {"isomer_shift_mm_per_s": null, "quadrupole_splitting_mm_per_s": 0.2, "Vzz_1e21_V_per_m2": 1.9, "asymmetry": 0, "Vzz_axis": "along c", "contact_hyperfine_field_T": null}, "Au2": {"isomer_shift_mm_per_s": null, "quadrupole_splitting_mm_per_s": -0.88, "Vzz_1e21_V_per_m2": -8.3, "asymmetry": 0, "Vzz_axis": "along c", "contact_hyperfine_field_T": null}, "Au3": {"isomer_shift_mm_per_s": null, "quadrupole_splitting_mm_per_s": -0.05, "contact_hyperfine_field_T": null}}}, "structure": {"cell": {"a": 4.047, "c": 7.631}, "sites": [["Fe", "1a", 0, 0, 0], ["Pd", "4i", 0, 0.5, 0.2377], ["Au", "1b", 0, 0, 0.5], ["Au", "1c", 0.5, 0.5, 0], ["Au", "1d", 0.5, 0.5, 0.5]], "relaxed_in": "r²SCAN", "starting_structure": "a guess, made by putting other elements into another crystal's structure, and relaxing or resizing it with learned potentials"}, "ground_state": {"method": "r²SCAN", "program": "dft", "energy_above_hull_meV_per_atom": 0, "magnetic_order": "ferromagnetic"}, "notes_on_the_results": {"notes": ["The parameters are for atoms at rest. Velocities are for the γ ray of 77.3 keV. The splitting has the sign of eQVzz, for the ground level's tabulated quadrupole moment Q of +547 mb (Stone, IAEA, INDC(NDS)-0833, 2021). A site's number counts its element's sites in the structure's order.", "At Au1 the isomer shift comes out as +0.62 mm/s.", "At Au1 the calculation gives a contact hyperfine field of −75.6 T, counted as positive along the crystal's net spin moment.", "At Au2 the isomer shift comes out as +2.10 mm/s.", "At Au2 the calculation gives a contact hyperfine field of −25.8 T, counted as positive along the crystal's net spin moment.", "At Au3 the isomer shift comes out as +0.38 mm/s.", "At Au3, a coarser mesh of k-points changes the quadrupole splitting by 0.03 mm/s.", "So its gradient, in 10²¹ V/m², isn't given as a value: Vzz = −0.51 along c and η = 0.", "At Au3 the calculation gives a contact hyperfine field of −0.3 T, counted as positive along the crystal's net spin moment.", "By Löwdin's projections in the DFT code, Au1's d orbitals hold 9.75 electrons, and dxy + dx²−y² − (dxz + dyz)/2 − dz² is 0.00, with z along the axis of Vzz; Au2's d orbitals hold 9.70 electrons, and dxy + dx²−y² − (dxz + dyz)/2 − dz² is −0.03, with z along the axis of Vzz; Au3's d orbitals hold 9.74 electrons, and dxy + dx²−y² − (dxz + dyz)/2 − dz² is −0.01, with z along the axis of Vzz. These counts move charge from anions to cations, so they compare only between sites with like neighbours, and to about 0.03 electron. A positive imbalance makes Vzz more positive, but uneven p orbitals, which aren't counted, often outweigh it.", "The isomer shift is against a source in Pt, from the density at the nucleus by a straight line that is fitted to the measured shifts of 12 sites. It misses those by nearly a fifth of their range, so the shift isn't given as a value."]}, "run_times": {"this_property": ["r²SCAN single point with electric field gradients (8 atoms, 3,150 k-points, spin-polarised): 91 s on 16 vCPUs (Intel Xeon).", "r²SCAN single point with electric field gradients on a coarser k-mesh as a check (8 atoms, 1,452 k-points, spin-polarised): 2.9 min on 4 vCPUs (Intel Xeon).", "r²SCAN single point (8 atoms, 720 k-points, spin-polarised): 81 s on 4 vCPUs (AMD EPYC).", "Together these used 41 vCPU-minutes."]}}